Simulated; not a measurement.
{"formula": "KAgTeCl6", "space_group": "P312", "property": "spin–orbit splittings at the band edges", "method": {"name": "r²SCAN with spin–orbit coupling", "program": "dft", "known_error": "In our tests on 11 semiconductors with no atom heavier than tellurium, r²SCAN's split-off energies were typically 5% under the measured ones (in Carrier and Wei, arXiv:cond-mat/0403409), while its gaps are usually too narrow, and its spin splittings have had only one test against measurement (Sakano et al., arXiv:1205.3005)."}, "notes": ["The bands, and so the gap, were made self-consistent with spin–orbit coupling, with no atom moved.", "Coordinates of k are in the reciprocal axes of the conventional cell.", "The remaining notes are on the crystal's structure and ground state.", "r²SCAN+rVV10 puts Cu's and Ag's filled d levels too high, so such a compound's gap is typically 1 to 2 eV too narrow, and can close.", "With spin–orbit coupling a gap in r²SCAN+rVV10 is usually too narrow, so it needn't be nearer the real one than the gap without."], "values": {"r²SCAN_gap_without_the_coupling_eV": 2.69, "r²SCAN_gap_with_the_coupling_eV": 2.29, "valence_top_at": "near k = (0, 0, 0.42)", "conduction_bottom_at": "near k = (0.33, 0.32, 0.22)", "valence_spin_splitting_meV": 26, "valence_spin_splitting_coefficient_α_eV_Å": 0.17, "conduction_spin_splitting_meV": 210}, "structure": {"cell": {"a": 6.923, "c": 6.423}, "sites": [["K", "1a", 0, 0, 0], ["Ag", "1d", "1/3", "2/3", 0.5], ["Te", "1f", "2/3", "1/3", 0.5], ["Cl", "6l", 0.378, 0.019, 0.7295]], "relaxed_in": "r²SCAN+rVV10", "starting_structure": "a calculated one from the Alexandria database"}, "ground_state": {"method": "r²SCAN+rVV10", "program": "dft", "energy_above_hull_meV_per_atom": 40, "magnetic_order": "none"}, "notes_on_the_results": {"notes": ["Without the coupling, neither edge is a threefold level that lies clear of the other bands, so no split-off energy is given.", "Spins at the valence edge: the band's two branches lie 26 meV apart. The edge lies 0.081 Å⁻¹ from A, where time reversal makes them meet, and 7.0 meV higher than the band there. Near A they part by 2αk, with a linear coefficient α of 0.17 eV Å along [0 0 1] and next to nothing across it. The spins keep mostly to one axis, along [0 0 1]. Their component along it makes up 100% of their squared length, with each direction of k weighted by its splitting squared. But the spin–orbit field that splits the branches keeps less to one axis than the spins do, since they follow it more fully along some axes than along others. The field's share, which is the largest α² over the sum of α² along α's three principal axes, is 97%, and counts as the overall share. Rashba's pattern makes up 0% of the spins' squared length, with the same weights.", "Spins at the conduction edge: the band's two branches lie 205 meV apart, with their spins along [0 0 1]. The edge is a valley away from the k-points at which time reversal makes them meet, so it has no linear coefficient. Of such points the band comes nearest to the edge at A, 62 meV higher, near which its branches part by 2αk, with α of 0.22 eV Å along [0 0 1] and 0.17 across it.", "The remaining notes are on the crystal's structure and ground state.", "The crystal's relaxation began in space group P1 with 9 atoms in the primitive cell, and ended within 0.03 Å of the higher symmetry of space group P312."]}, "run_times": {"this_property": ["r²SCAN single point (9 atoms, 48 k-points): 38 s on 4 vCPUs (Intel Xeon).", "r²SCAN single point (9 atoms, 180 k-points): 18 s on 16 vCPUs (Intel Xeon).", "r²SCAN single point with band energies (9 atoms, 48 k-points, bands at 148 k-points): 24 s on 16 vCPUs (Intel Xeon).", "r²SCAN single point with band energies (9 atoms, 48 k-points, bands at 45 k-points): 73 s on 4 vCPUs (Intel Xeon).", "r²SCAN+SOC single point with band energies (9 atoms, 48 k-points, with a search for the band edges over many further k-points): 75 s on 16 vCPUs (Intel Xeon).", "Together these used 39 vCPU-minutes."]}}